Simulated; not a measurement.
{"formula": "K2CaUTe4", "space_group": "P2/m", "property": "altermagnetism and spin splitting", "method": {"name": "r²SCAN+rVV10", "program": "dft", "known_error": "Its classing of a given order agreed with a second analysis for all 137 antiferromagnets in our tests, so it is as sure as the calculated order and structure."}, "notes": ["The values leave out spin–orbit coupling.", "The remaining notes are on the crystal's structure and ground state.", "A partly filled 5f shell has several states in r²SCAN, and a calculation can end in one that is up to 0.1 eV per atom above the lowest, with another gap and another ranking of the magnetic orders.", "The moments on uranium are the spins alone, without the orbital moment, which opposes the spin and is usually as large or larger. The real moments on uranium, and their order, may be quite different, or they may vanish.", "With moments on an open 5f shell, the gap in r²SCAN+rVV10 was typically one to two thirds of HSE06's in our tests, both without spin–orbit coupling, which may narrow them.", "r²SCAN+rVV10 can choose the wrong magnetic order, or give one to a crystal that really has none."], "structure": {"cell": {"a": 7.811, "b": 4.585, "c": 8.465, "beta": 107.98}, "sites": [["K", "1a", 0, 0, 0], ["K", "1e", 0.5, 0.5, 0], ["Ca", "1f", 0, 0.5, 0.5], ["U", "1g", 0.5, 0, 0.5], ["Te", "2m", 0.2503, 0, 0.7122], ["Te", "2n", 0.2696, 0.5, 0.2869]], "relaxed_in": "r²SCAN+rVV10", "starting_structure": "a calculated one from the Alexandria database"}, "values": {"is_altermagnet": false, "largest_spin_moment_within_a_sphere_μB": 2.15}, "ground_state": {"method": "r²SCAN+rVV10", "program": "dft", "energy_above_hull_meV_per_atom": 0, "magnetic_order": "antiferromagnetic"}, "notes_on_the_results": {"notes": ["In the calculated order, spins are opposed in all of the U–U pairs at 4.59 Å. The real crystal's pattern can be another.", "It isn't an altermagnet, since a translation takes one spin's atoms to the other's, which makes the two spins' bands the same at every k-point. None of the orders that were searched is one."]}}